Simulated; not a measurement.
{"property": "binding of a point defect to a dislocation", "host": "SiC", "host_structure": "zinc-blende", "dislocation": "90° Shockley partial", "burgers_vector": "1/6⟨112⟩, 1.78 Å long", "line": "⟨110⟩", "glide_plane": "{111}", "core": "C core", "form": "glide set, with the double-period reconstruction", "defect": "interstitial F", "series": ["Interstitials at the 90° Shockley partial (C core; double period) in 3C-SiC, by defect", "Interstitial F at the dislocations of 3C-SiC, by dislocation"], "definition": "The defect's energy in the perfect crystal less that at its best place found at the core, each over the same cell without it, so that a positive value means attraction. The defect is defined by the atoms added and removed, and may take any shape. The main value has the Fermi level at the middle of each method's own gap, and on each side the charge that HSE06 makes stable there, among those found. The cores' own bands keep their filling.", "cell": "A periodic cell of 576 atoms, 12.3 Å long along the line, has two straight dislocations of opposite sign, joined by a ribbon of intrinsic stacking fault. Each lies 15 Å from the nearest other, and the cell was strained to cancel its mean stress, except along the line. The two cores are chemically unlike. One dislocation takes the defect.", "method": "Plane-wave PAW DFT in our DFT code, at 0 K, with no vibrations or spin–orbit coupling. Every run has a cutoff of 330 eV (the middle of its fade, and below the program's default for many elements) and Gaussian smearing of 0.01 eV. r²SCAN relaxed the structures, at its own lattice. The values in HSE06 and a dielectric-dependent r²SCAN hybrid (15.3% exact exchange, which is 1/ε∞ in r²SCAN) are single points on those. Each supercell's energy follows our DFT code's search for lower electronic states, magnetic ones included. The reference is a perfect supercell of 576 atoms with the same length along the line. Forces are under 0.02 eV/Å, at the k-point (¼, ¼, ¼). Charged cells have Kumagai and Oba's correction, with r²SCAN's static permittivity (a mean of 9.8), and the two cells are aligned by the potential at the atoms farthest from the cores. A charge counts only where our own test finds its carriers bound to the defect, and not spread through the cell or along a core. A carrier that only a hybrid's own relaxation would trap is missed.", "search": "At the core the learned potential PET-MAD made 96 relaxations, from unlike hollows and other places and from random leaps. At each charge of the main search another learned potential relaxed 76 starts. DFT relaxed 16 structures: the lowest of those, and at other charges its own lowest and some with a bond opened. The perfect crystal was searched likewise, with 10 in DFT.", "known_errors": "This kind of calculation missed its small check against measurements. In Si, r²SCAN binds neutral O 44% and neutral B 90% more strongly than measured, and neutral Au 53% more weakly, though measurements average over sites. A weaker check of sites, mostly against images of nitride alloys, passed with 9 of 10: in eight cases in GaN, AlN and diamond (four from one experiment) r²SCAN puts the solute on the observed side of the core, as its size alone would, and in GaN it picks the dislocation that gathers more Al, but not the one that gathers more Mg. Binding energies in other hosts, and the charge levels, are unchecked. In 15 repeats, a cell with 1.8 times the atoms changed r²SCAN's binding by 0.025 eV (3%) on average, and by up to 0.08 eV (20%) for a charged dopant in GaAs. In 5, a longer line changed it by 0.016 eV (1%) on average. In 29 random cases, two searches from different seeds, one twice as wide and neither with exchanges of atoms, gave main values within 0.05 eV in 25. For a vacancy and an interstitial in SiC they differed by 0.6 and 0.7 eV (19 and 66%). In 6 cases the energy at some charge differed by over 0.1 eV, so the other charges and the levels are less sure. On 67 bindings in 14 semiconductors, r²SCAN in VASP differed by 0.024 eV (2%) on average, and at most by 0.18 eV (43%), for Cu in InP. That leaves out five in which VASP ended in another spin state, and those in which it gave no value. In 58 tests of r²SCAN, PBEsol and RPBE on small cells, these settings gave forces within 0.5% of those at 600 eV with the default cores.", "charge": {"at_the_core": 0, "in_the_perfect_crystal": 1}, "binding_energy_eV": {"r²SCAN": 3.32, "HSE06": 3.01, "dielectric-dependent r²SCAN hybrid": 3.26}, "agreement": "All find attraction. They span 0.31 eV, or 10% of their mean size.", "by_charge": {"+3": {"r²SCAN at the core": "leaves holes in a band", "r²SCAN in the perfect crystal": "not calculated"}, "+1": {"r²SCAN at the core": "1 Si at 1.62 Å, 0.0 μB", "r²SCAN in the perfect crystal": "1 C + 1 Si at 1.52–1.63 Å, 0.0 μB", "binding_eV": {"r²SCAN": 3.12, "HSE06": 2.97}}, "0": {"r²SCAN at the core": "1 Si at 1.61 Å, 1.0 μB", "r²SCAN in the perfect crystal": "2 Si at 1.64–1.91 Å, 1.0 μB, and metastable, as freeing carriers to a band gains 0.13 eV"}, "−1": {"r²SCAN at the core": "1 Si at 1.60 Å, 0.0 μB", "r²SCAN in the perfect crystal": "4 Si + 6 C at 1.89–2.28 Å, 0.0 μB", "binding_eV": {"r²SCAN": 2.34, "HSE06": 2.27}}, "−3": {"r²SCAN at the core": "leaves electrons in a band", "r²SCAN in the perfect crystal": "not calculated"}}, "charge_levels": {"about": "Transitions between the charges that count, in eV above the perfect crystal's valence edge, so with no shallow, hydrogen-like ones. HSE06 has only the charges that r²SCAN makes stable in or near its gap, at the core or in the crystal. The core's are given only within the window in which the clean core stays neutral, as judged by the clean array's bands and by opening a bond to trap two carriers.", "r²SCAN": {"crystal's_gap": 1.72, "in_the_perfect_crystal": {"+1/−1": 0.71}, "window": [0.52, 1.72], "at_the_core": {"+1/0": 0.66, "0/−1": 1.55}, "binding_eV_with_the_Fermi_level_at_the_window's_ends": [3.12, 2.34]}, "HSE06": {"crystal's_gap": 2.23, "in_the_perfect_crystal": {"+1/−1": 1.15}, "window": [0.55, 2.23], "at_the_core": {"+1/0": 1.07, "0/−1": 1.93}, "binding_eV_with_the_Fermi_level_at_the_window's_ends": [2.97, 2.27]}}, "by_place": {"about": "r²SCAN's binding at each unlike place that it relaxed, with the charge −1 there and in the perfect crystal.", "columns": ["x from the core's middle (Å)", "y", "the clean site's volume (% over the crystal's)", "nearest atoms", "binding (eV)"], "rows": [[0.5, 0.6, 0.7, "1 Si at 1.60 Å", 2.34], [1.1, 1.0, 2.8, "3 Si at 1.79–2.15 Å", 2.21], [-0.2, 0.5, 1.0, "1 Si at 1.60 Å", 1.19]]}, "structures_in_r²SCAN": {"about": "Of the main states. Atoms are given in Å from the guest, with z along the line, and at the core y normal to {111}. The crystal's nearest neighbours are 1.89 Å apart. An interstitial's clean site is the six nearest atoms of the clean cell. A Löwdin charge depends on its basis, and suits only a comparison of the two places.", "clean_core": {"period_ang": 6.16, "in_6.16_ang_of_line": {"rings_of_3_4_5_or_7_atoms": {"5": 4, "7": 8}, "atoms_without_their_four_usual_neighbours": {"C bonded to 1 C and 3 Si": 4}}, "shortest_and_longest_bonds_ang": {"Si–C": [1.82, 2.01], "C–C": [1.68, 1.69]}, "least_and_greatest_bond_angle_deg": [92, 136]}, "at_the_core": {"ang_from_the_core's_middle": 0.8, "side": "away from the extra half-plane (stretched)", "clean_site's_Voronoi_volume_percent_over_the_crystal's": 0.7, "electron's_potential_energy_at_the_clean_site_over_the_far_atoms'_eV": -0.52, "nearest_atoms": "1 Si at 1.61 Å", "host_atoms_that_moved_over_0.3_bonds": 1, "Lowdin_charge_e": -0.44, "moment_added_to_the_cell_muB": 1.0, "guest's_Hirshfeld_moment_muB": 0.05, "atoms": ["F 0.00 0.00 0.00", "Si -0.84 0.20 -1.36", "C -1.21 -1.02 1.58", "Si 0.13 0.04 2.25", "C -0.49 2.03 -1.34", "C 1.78 -0.70 -1.63", "Si 2.52 0.05 0.08", "C 0.26 -0.70 -2.44", "C 1.86 -0.60 1.70", "Si -0.55 -2.56 0.51", "C -0.32 1.92 1.86", "Si -1.32 2.56 0.28", "C -2.57 -0.56 -1.33", "C 2.37 1.96 0.17", "Si 1.43 2.56 -1.36", "C -2.66 -0.75 1.71", "C 0.38 -3.14 -1.12"]}, "in_the_perfect_crystal": {"nearest_atoms": "1 C + 1 Si at 1.52–1.63 Å", "host_atoms_that_moved_over_0.3_bonds": 2, "Lowdin_charge_e": -0.26, "moment_added_to_the_cell_muB": 0.0, "charge_correction_eV": 0.1, "atoms": ["F 0.00 0.00 0.00", "C -0.20 1.46 -0.36", "Si -0.19 -1.59 -0.34", "C 0.72 -1.82 1.25", "Si -1.14 1.69 1.27", "Si 1.67 1.69 -0.36", "C -2.00 -1.74 -0.35", "C 0.70 -1.73 -1.92", "Si -1.13 1.61 -1.97", "C -0.20 0.88 2.70", "C 2.44 0.88 1.17", "Si -0.20 -1.04 2.72", "Si 2.46 -1.04 1.19", "C -2.84 0.89 1.18", "C 2.45 0.89 -1.88", "Si -2.85 -1.02 1.20", "Si 2.47 -1.02 -1.87"]}}, "run_times": ["r²SCAN relaxation of the host alone in the dipole's cell, with a search for lower electronic states, in our DFT code (576 atoms): 19 s on one H100.", "a search of a defect's sites and shapes, with the learned potential PET-MAD, 2 runs (576 atoms): 365 to 728 s each on 16 vCPUs (AMD EPYC, Intel Xeon).", "r²SCAN relaxation of the defect in the dipole's cell, with a search for lower electronic states, in our DFT code, 16 runs (577 atoms): 20 to 113 s each on one H100.", "relaxations with a learned potential, and not DFT, 10 runs (577 atoms): 10 to 24 s each on one shared H100.", "r²SCAN relaxation of the host after the guest has left, in the dipole's cell, with a search for lower electronic states, in our DFT code, 3 runs (576 atoms): 21 to 39 s each on one H100.", "HSE06 single point of the defect in the dipole's cell, with a search for lower electronic states, in our DFT code, 3 runs (577 atoms): 32 to 37 s each on one H100.", "HSE06 single point of the host alone in the dipole's cell, with a search for lower electronic states, in our DFT code (576 atoms): 29 s on one H100.", "r²SCAN relaxation of carriers that the clean core traps, in the dipole's cell, with a search for lower electronic states, in our DFT code, 2 runs (576 atoms): 24 to 63 s each on one H100.", "dielectric-dependent r²SCAN hybrid single point of the defect in the dipole's cell, with a search for lower electronic states, in our DFT code (577 atoms): 57 s on one H100.", "dielectric-dependent r²SCAN hybrid single point of the host alone in the dipole's cell, with a search for lower electronic states, in our DFT code (576 atoms): 43 s on one H100.", "r²SCAN relaxation of the host alone in the perfect supercell, with a search for lower electronic states, in our DFT code (576 atoms): 245 s on 16 vCPUs (AMD EPYC).", "r²SCAN relaxation of the defect in the perfect supercell, with a search for lower electronic states, in our DFT code, 10 runs (577 atoms): 18 to 37 s each on one H100.", "HSE06 single point of the defect in the perfect supercell, with a search for lower electronic states, in our DFT code, 2 runs (577 atoms): 29 to 31 s each on one H100.", "HSE06 single point of the host alone in the perfect supercell, with a search for lower electronic states, in our DFT code (576 atoms): 29 s on one H200.", "dielectric-dependent r²SCAN hybrid single point of the defect in the perfect supercell, with a search for lower electronic states, in our DFT code (577 atoms): 40 s on one H100.", "dielectric-dependent r²SCAN hybrid single point of the host alone in the perfect supercell, with a search for lower electronic states, in our DFT code (576 atoms): 36 s on one H200."]}